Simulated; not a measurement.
{"formula": "Ba3In2F12", "space_group": "P4/mbm", "property": "band gap under pressure", "method": {"name": "r²SCAN, from cells of slightly less and more volume with the shape and atoms relaxed, at 0 K", "program": "dft", "known_error": "In our tests of r²SCAN on nine mostly stiff crystals without moments, the gap's dE/d ln V was on average 1.0 eV from the measured one and its dE/dP 7 meV per GPa, though a soft crystal's error per GPa can be many times that."}, "notes": ["The remaining notes are on the crystal's structure and ground state.", "The gap of a halide in r²SCAN is typically 25 to 35% too narrow, by our tests."], "values": {"gap_slope_with_pressure_meV_per_GPa": 54.5, "gap_slope_with_log_volume_eV": -3.56, "least_direct_gap_slope_with_log_volume_eV": -3.56, "hydrostatic_bulk_modulus_GPa": 65.4}, "structure": {"cell": {"a": 9.546, "c": 5.646}, "sites": [["Ba", "2a", 0, 0, 0], ["Ba", "4h", 0.1798, 0.6798, 0.5], ["In", "4g", 0.367, 0.867, 0], ["F", "4f", 0, 0.5, 0.2222], ["F", "4g", 0.2066, 0.7066, 0], ["F", "16l", 0.0564, 0.2264, 0.2581]], "relaxed_in": "r²SCAN", "starting_structure": "a calculated one from the Materials Project"}, "ground_state": {"method": "r²SCAN", "program": "dft", "energy_above_hull_meV_per_atom": 0, "band_gap_eV": 5.66, "magnetic_order": "none"}, "notes_on_the_results": {"notes": ["With 2% less and more volume (steps of 0.02 in ln V), and the shape and atoms relaxed, the pressure changes by +1.38 and −1.24 GPa, which is a bulk modulus of 65.4 GPa. Each 1% of volume changes a by 0.37% and c by 0.25%.", "The r²SCAN gap changes by +73 meV when squeezed and by −69 meV when stretched, so dE/d ln V is −3.56 eV and dE/dP is 54.5 meV per GPa.", "The gap stays direct, so the least direct gap has nearly the same slope."]}, "run_times": {"this_property": ["r²SCAN relaxation in a fixed cell, 5 runs (34 atoms, 72 k-points): from 14 s (1 step) to 23 s (3 steps) on 16 vCPUs (AMD EPYC), summing to 95 s.", "r²SCAN single point with band energies, 3 runs (34 atoms, 16 k-points, bands at 43 k-points): 16 to 24 s each on 16 vCPUs (AMD EPYC), summing to 61 s.", "Together these used 42 vCPU-minutes."]}}